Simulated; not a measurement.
{"formula": "Ba3SrCa4", "space_group": "I4/mmm", "property": "Bader charges", "method": {"name": "r²SCAN, with Bader's analysis of the density", "program": "our DFT code", "known_error": "In our tests on over 100 crystals, our DFT code's and VASP's mean charges of an element differed by 0.01 e in the median, and by about 0.3 e at most, in perchlorates, where our DFT code's match a calculation with all the electrons."}, "notes": ["A Bader charge is not an oxidation state: in a salt it's usually smaller, and in an alloy it also counts how the atoms share the space.", "Our own script averages the atoms' charges, and gives any maximum of the density on a bond between two like atoms of a non-metal or metalloid to those atoms.", "Electrons between the atoms, as in an electride, count as an atom's unless the density has a maximum there."], "caution": "The crystal's structure or ground state is in some doubt; see the notes after the results.", "values": {"mean_charges_e": {"Ba": 0.59, "Sr": 0.75, "Ca": -0.63}, "mean_basin_volumes_Å3": {"Ba": 45.8, "Sr": 37.1, "Ca": 62.7}}, "structure": {"cell": {"a": 6.03, "c": 23.396}, "sites": [["Ba", "2a", 0, 0, 0], ["Ba", "4e", 0, 0, 0.2514], ["Sr", "2b", 0, 0, 0.5], ["Ca", "8g", 0, 0.5, 0.1226]], "relaxed_in": "r²SCAN", "starting_structure": "a calculated one from the Alexandria database"}, "ground_state": {"method": "r²SCAN", "program": "our DFT code", "energy_above_hull_meV_per_atom": 51, "magnetic_order": "ferrimagnetic", "kind_of_order_is_decided_in_this_method": false}, "notes_on_the_results": {"notes": ["The remaining notes are on the crystal's structure and ground state.", "Started from a learned potential's guess instead, DFT relaxes the crystal into another form, with space group I4/mmm and 53.26 Å³ per atom, which is 9 meV per atom lower.", "Another structure of this formula, one from Alexandria in space group Pmn2_1, lies 51 meV per atom below the crystal.", "DFT often gives a metal weak moments that the real one lacks, so this one's may not be real."]}, "run_times": {"this_property": ["Our DFT code, r²SCAN single point with Bader charges, 2 runs (8 atoms, 243 k-points, spin-polarised): 46 to 49 s each on 16 vCPUs (AMD EPYC)."]}}